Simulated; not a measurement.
{"formula": "In3UCl7", "space_group": "Cm", "property": "magnetic ground state among collinear orders", "method": {"name": "r²SCAN+U (U = 1 eV on uranium)", "program": "dft", "known_error": "On oxides and halides of Ce and uranium we have tested it on only two measured magnets, which are too few to give its error."}, "notes": ["The moments are spins alone, and a site's is that within a sphere whose radius is about 0.4 of its atom's shortest bond.", "A label such as Cl3 counts that element's sites, in the structure's order.", "The values with spin–orbit coupling rest on a further run, with no atom moved and the spins started along c. All the others leave it out. A small change in an actinide's spin doesn't show that the coupling matters little.", "The moments on uranium are the spins alone, without the orbital moment, which opposes the spin and is usually as large or larger. The real moments on uranium, and their order, may be quite different, or they may vanish.", "In our tests on UO₂, CeO₂ and CeF₃, the gap in r²SCAN+U was about 1 to 3 eV too narrow (against the measured gaps in Chen and Kaltsoyannis, J. Phys. Chem. C 126, 11426, 2022; Lukens et al., Chemical Science, 2023; and Itoh et al., Journal of Luminescence, 2009)."], "caution": "Some of these results are doubtful; see the notes after them.", "values": {"magnetic_order": "ferromagnetic", "kind_of_order_is_decided_in_this_method": false, "net_moment_μB_per_formula_unit": 2.0, "magnetisation_T": 0.066, "site_moments_μB": {"U": 1.89, "Cl3": -0.03}, "with_spin_orbit": {"sizes_of_spin_moments_μB": {"U": 1.76}, "net_spin_moment_μB_per_formula_unit": 1.89}, "without_it_on_the_same_k_points": {"sizes_of_spin_moments_μB": {"U": 1.89}, "net_spin_moment_μB_per_formula_unit": 2.0}, "list_of_orders": [{"order": "spins opposed in half of the U–U pairs at 7.21 Å and half at 8.32 Å", "energy_meV_per_magnetic_atom": -1.1}, {"order": "spins opposed in none of the U–U pairs at 7.21 Å and all at 8.32 Å", "energy_meV_per_magnetic_atom": -0.5}, {"order": "spins opposed in all of the U–U pairs at 7.21 Å and none at 8.32 Å", "energy_meV_per_magnetic_atom": -0.5}, {"order": "spins opposed in all of the U–U pairs at 7.21 Å and all at 8.32 Å", "energy_meV_per_magnetic_atom": -0.5}, {"order": "parallel spins", "energy_meV_per_magnetic_atom": 0}]}, "structure": {"cell": {"a": 11.015, "b": 9.301, "c": 8.614, "beta": 126.89}, "sites": [["In", "2a", 0, 0, 0], ["In", "4b", 0.1092, 0.2041, 0.6061], ["U", "2a", 0.5757, 0, 0.1572], ["Cl", "2a", 0.3033, 0, 0.0663], ["Cl", "2a", 0.6443, 0, 0.5422], ["Cl", "2a", 0.8302, 0, 0.1971], ["Cl", "4b", 0.1689, 0.2304, 0.3171], ["Cl", "4b", 0.4483, 0.1797, 0.8456]], "relaxed_in": "r²SCAN+U (U = 1 eV on uranium)", "starting_structure": "a calculated one from the Alexandria database"}, "ground_state": {"method": "r²SCAN+U", "program": "dft", "energy_above_hull_meV_per_atom": 61}, "notes_on_the_results": {"notes": ["By their coarse meshes of k-points, the list's energies can be several meV off.", "The magnetic order is undecided, since the lowest states are too close to rank with confidence. One of them has opposed spins and no net moment, and the values are for another. The spins lie 7.2 Å or more apart and hardly couple, so they would be paramagnetic at all but the lowest temperatures.", "No state is clearly lower than this one, of those found from six collinear starts. The list's distances and energies, per U, are from rougher runs with fewer k-points, on the structure relaxed from parallel spins. With the full k-points, and relaxed only where that promised a gain, the best other state lies 0.2 meV per U lower. That is so slight that parallel spins are shown by convention. The gap depends on the order: in r²SCAN+U and on the same k-points, another state, with opposed spins and no net moment, has a gap that is 0.14 eV wider. The list leaves out the state without moments, which lies at +1350.", "The electrons with a U may settle in several states, and this is the lowest that a search found in this cell."]}}